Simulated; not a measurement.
{"material": "amorphous As₂₀Sb₂₀Se₆₀", "nominal_atomic_percent": {"As": 20.0, "Sb": 20.0, "Se": 60.0}, "how_its_cells_were_made": "A learned potential (a NEP) cooled 6 melts of about 100 atoms (starting temperature 1200 K) at 0.7 K/ps, under 0.3 GPa, and another, PET-MAD, annealed them. VASP, in r²SCAN+rVV10 without spin, then relaxed each glass's atoms and volume at 0 K. The melts were cooled under a load, which was chosen to bring six trial glasses near their measured densities. So fast a quench leaves more disorder than a real glass has, and the composition may really crystallise or unmix.", "cell": "Number 3 of 6. One cell's values scatter about the glass's.", "atoms_in_the_cell": {"As": 20, "Sb": 20, "Se": 60}, "structure": {"method": "A learned potential's quench, last relaxed in r²SCAN+rVV10 by our DFT code.", "cubic_cell_side_angstrom": 14.431, "positions_angstrom": {"As": [[9.66, 6.33, 0.2], [8.26, 7.81, 7.08], [0.94, 6.69, 10.17], [11.9, 0.6, 13.54], [10.91, 7.72, 4.67], [11.54, 7.47, 1.27], [5.18, 2.05, 9.74], [6.91, 14.13, 6.7], [12.77, 12.99, 0.4], [6.26, 8.92, 1.62], [8.59, 3.78, 2.87], [13.43, 1.82, 1.95], [4.13, 2.21, 13.22], [6.39, 11.29, 11.16], [10.79, 4.09, 14.43], [2.59, 4.43, 8.51], [2.6, 13.69, 8.09], [12.41, 7.92, 12.42], [5.18, 6.08, 13.97], [12.29, 12.2, 5.54]], "Sb": [[2.14, 3.66, 1.44], [0.13, 10.04, 13.78], [0.19, 7.21, 4.07], [6.64, 7.61, 10.53], [2.96, 10.15, 10.22], [10.05, 0.58, 10.06], [0.45, 0.34, 5.23], [13.4, 4.55, 7.5], [12.77, 3.49, 11.18], [0.07, 11.1, 8.16], [8.92, 11.57, 3.89], [2.69, 9.68, 2.45], [10.74, 1.76, 5.84], [8.99, 11.48, 8.46], [6.21, 5.02, 7.59], [8.52, 11.39, 0.07], [6.52, 0.08, 0.85], [3.51, 5.4, 4.35], [5.55, 11.94, 3.83], [11.45, 11.91, 11.47]], "Se": [[3.09, 2.92, 3.71], [0.91, 0.51, 2.6], [8.67, 9.33, 1.7], [0.18, 12.09, 4.95], [6.81, 5.59, 12.26], [0.49, 12.63, 13.81], [0.66, 11.22, 10.72], [8.68, 3.0, 0.57], [4.22, 12.25, 11.16], [2.64, 11.19, 7.63], [6.17, 9.23, 12.53], [0.18, 13.8, 8.26], [9.73, 9.66, 6.59], [9.98, 1.92, 3.36], [11.45, 10.97, 3.65], [5.71, 9.29, 3.95], [3.07, 12.17, 3.2], [11.2, 13.12, 8.69], [3.46, 3.54, 10.59], [6.38, 6.53, 1.67], [4.2, 3.46, 6.92], [0.15, 9.82, 1.96], [3.02, 0.07, 5.91], [8.82, 6.89, 9.27], [5.93, 1.28, 11.93], [11.54, 11.02, 14.06], [12.94, 8.02, 5.94], [10.01, 7.5, 12.61], [9.24, 13.21, 1.78], [6.35, 9.94, 9.11], [13.23, 6.51, 14.22], [11.6, 5.93, 3.13], [5.92, 11.96, 0.59], [10.36, 3.76, 12.09], [6.48, 0.56, 3.47], [5.7, 12.05, 6.52], [9.12, 13.39, 5.91], [7.32, 13.99, 9.07], [1.28, 5.49, 5.71], [12.03, 14.37, 4.47], [5.18, 3.8, 0.35], [0.77, 2.85, 8.36], [14.13, 4.09, 2.23], [14.03, 1.66, 14.04], [2.1, 7.15, 12.28], [12.89, 6.55, 10.49], [6.41, 2.91, 3.49], [11.52, 3.35, 8.91], [4.76, 6.79, 8.92], [7.13, 3.47, 9.41], [3.95, 0.59, 0.5], [12.64, 3.45, 5.3], [9.45, 13.53, 12.13], [12.65, 0.67, 11.23], [1.18, 8.15, 8.42], [9.69, 6.12, 6.06], [2.62, 9.3, 13.17], [2.18, 8.75, 4.8], [2.57, 6.18, 2.0], [9.99, 10.05, 10.5]]}}, "density": {"method": "The volume that VASP's r²SCAN+rVV10 gave after the learned potential's quench.", "known_error": "It was about 4% under the measured density in 32 chalcogenide glasses and films.", "g_per_cm3": 4.79}, "thermal_conductivity": {"method": "Calculated by the harmonic theory of Allen and Feldman, in r²SCAN+rVV10 without spin, by our plane-wave PAW DFT code. That relaxed the cell's atoms again at its volume, to 0.003 eV/Å, and found its force constants by perturbation theory, at 300 eV and Γ. They were interpolated to 4×4×4 wavevectors, with the long-ranged forces of the Born charges. A mode's diffusivity sums its couplings to the others by the heat flux, and we gave that sum's delta function a Gaussian's standard deviation of 0.35 meV, which is four spacings of the lower half of the modes. The modes have Bose–Einstein statistics, and the structure is frozen at every temperature. Anharmonicity, the long free paths of sound waves, any electrons' heat and a film's interfaces are left out.", "known_error": "It usually reads low, and it failed its check on changes. For about 35 chalcogenide glasses and films at room temperature, it gave a median of about 0.75 of the measured value, and 0.6 to 1.15 for eight in ten. Most bulk selenides read about 0.7, as did Ge₂Sb₂Te₅, the best-measured film, while one laboratory's films and two Te-rich glasses mostly read high. It followed the changes among bulk Ge–Ga–Se glasses, but among like tellurides it did worse than assuming none. Other temperatures are unchecked, and many such glasses soften or crystallise below 600 K.", "at_300_k_w_per_m_k": 0.16, "along_x_y_and_z_at_300_k_w_per_m_k": [0.153, 0.146, 0.181], "by_temperature_w_per_m_k": {"100 K": 0.144, "150 K": 0.153, "200 K": 0.157, "250 K": 0.159, "300 K": 0.16, "400 K": 0.161, "500 K": 0.162, "600 K": 0.162}}, "dielectric_response": {"method": "Perturbation theory in r²SCAN+rVV10 by our DFT code, on one shifted k-point, with the ions' part from the harmonic modes at Γ. One soft mode can dominate that part in a cell.", "known_error": "These weren't checked against measurements, and defect levels in a quenched cell's gap can inflate them. In 99 chalcogenide cells the electronic constant was a median 6% above that of a method in VASP, and the static one 9%. In this cell, the program warned that the k-points may be too few for this response.", "electronic_dielectric_constant": 9.73, "static_dielectric_constant": 20.4, "mean_born_charges_e": {"As": 1.67, "Sb": 3.11, "Se": -1.59}}, "run_times": ["r²SCAN+rVV10 relaxation, perturbation theory with a field and Allen–Feldman sums in our DFT code (100 atoms): 1,043 s on 16 vCPUs (AMD EPYC)."]}